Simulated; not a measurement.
{"series": "dissociative adsorption, as the face changes (reaction: P(SiH₃)₃(g) → P(SiH₃)₂* + SiH₃*; crystal: Si; cover of the other sites: H)", "what_changes": "the face", "about": "These values are gathered from the members' own records, and the series may have further members that aren't given here. A pair of members is compared in the methods that have both. The methods disagree on it if two put it in opposite orders, each by more than any stated margin, and it's otherwise too close to tell if one is within that margin. Signs are counted likewise. A percentage is null where the mean size is within the margin. Agreement between methods doesn't show that they're right.", "quantities": [{"quantity": "the barrier from the lowest earlier minimum on the surface to the saddle, in eV", "methods_and_checks": [{"for": ["(001)-2×1 with rebonded SB steps, at two neighbouring rebonded atoms at a step's foot (bare Si and bare Si)"], "about": "Plane-wave PAW DFT on slabs in the DFT code, with no zero-point terms. A learned potential proposed the structures, r²SCAN+rVV10 converged them, and any other method is a single point on those. This sort of step missed our check against measurements. Against 3 measured activation energies of hydrides' and HCl's sticking on Si(001) and Ge(001), with zero-point terms added and the lowest of our mechanisms for each, r²SCAN+rVV10 was off by 0.33 eV on average (98% of their mean size), and too low in each. On the same structures the error was 0.26 eV (77%) in HSE06-D3(BJ), 0.21 eV (62%) in rev-vdW-DF2, 0.19 eV (57%) in RPBE. An apparent activation energy of sticking is only a rough measure of the saddle's energy from the gas. RPBE has no dispersion term, so can put a state that dispersion binds, as it does a large adsorbed molecule, far too high. The methods' agreement is therefore also counted without it."}, {"for": ["(001)-2×1, at the two atoms of one dimer (bare Si and bare Si)", "(110), at two bonded surface atoms (bare Si and bare Si)"], "about": "Plane-wave PAW DFT on slabs in the DFT code, with no zero-point terms. A learned potential proposed the structures, r²SCAN+rVV10 converged them, and any other method is a single point on those. This sort of step missed our check against measurements. Against 3 measured activation energies of hydrides' and HCl's sticking on Si(001) and Ge(001), with zero-point terms added and the lowest of our mechanisms for each, r²SCAN+rVV10 was off by 0.33 eV on average (98% of their mean size), and too low in each. On the same structures the error was 0.26 eV (77%) in HSE06-D3(BJ), 0.21 eV (62%) in rev-vdW-DF2, 0.19 eV (57%) in RPBE. An apparent activation energy of sticking is only a rough measure of the saddle's energy from the gas. RPBE has no dispersion term, so can put a state that dispersion binds, as it does a large adsorbed molecule, far too high. The methods' agreement is therefore also counted without it. A value “on a cluster” is a hybrid's on the slab, corrected to the named method on a cluster that is cut from it, and so isn't independent of that hybrid's."}], "members": [{"member": "(001)-2×1 with rebonded SB steps, at two neighbouring rebonded atoms at a step's foot (bare Si and bare Si)", "r²SCAN+rVV10": 0.09, "HSE06-D3(BJ)": 0.08, "rev-vdW-DF2": 0.11, "RPBE": 0.1}, {"member": "(001)-2×1, at the two atoms of one dimer (bare Si and bare Si)", "r²SCAN+rVV10": 0.25, "HSE06-D3(BJ)": 0.32, "rev-vdW-DF2": 0.29, "RPBE": 0.15, "ωB97M-V on a cluster": 0.47}, {"member": "(110), at two bonded surface atoms (bare Si and bare Si)", "r²SCAN+rVV10": 0.1, "CCSD(T) on a cluster": 0.23, "HSE06-D3(BJ)": 0.18, "rev-vdW-DF2": 0.13, "RPBE": 0.08, "ωB97M-V on a cluster": 0.29}], "agreement": {"margin": 0.03, "all methods but RPBE and ωB97M-V on a cluster and CCSD(T) on a cluster": {"on_each_member's_sign": {"agree": 3, "disagree": 0}, "on_each_pair's_order": {"agree": 2, "disagree": 0, "too_close_to_tell": 1}}, "all methods": {"on_each_member's_sign": {"agree": 3, "disagree": 0}, "on_each_pair's_order": {"agree": 2, "disagree": 0, "too_close_to_tell": 1}}, "HSE06-D3(BJ) against r²SCAN+rVV10": {"on_each_member's_sign": {"agree": 3, "disagree": 0}, "on_each_pair's_order": {"agree": 2, "disagree": 0, "too_close_to_tell": 1}, "mean_difference": 0.0467, "mean_absolute_difference_as_percent_of_the_mean_size": 36.4, "mean_absolute_difference_in_changes_between_members_as_percent_of_their_mean_size": 56.2}, "rev-vdW-DF2 against r²SCAN+rVV10": {"on_each_member's_sign": {"agree": 3, "disagree": 0}, "on_each_pair's_order": {"agree": 2, "disagree": 0, "too_close_to_tell": 1}, "mean_difference": 0.03, "mean_absolute_difference_as_percent_of_the_mean_size": 20.5, "mean_absolute_difference_in_changes_between_members_as_percent_of_their_mean_size": 12.5}, "RPBE against r²SCAN+rVV10": {"on_each_member's_sign": {"agree": 3, "disagree": 0}, "on_each_pair's_order": {"agree": 2, "disagree": 0, "too_close_to_tell": 1}, "mean_difference": -0.0367, "mean_absolute_difference_as_percent_of_the_mean_size": 29.5, "mean_absolute_difference_in_changes_between_members_as_percent_of_their_mean_size": 68.8}, "ωB97M-V on a cluster against r²SCAN+rVV10": {"on_each_member's_sign": {"agree": 2, "disagree": 0}, "on_each_pair's_order": {"agree": 1, "disagree": 0}, "mean_difference": 0.205, "mean_absolute_difference_as_percent_of_the_mean_size": 117.1, "mean_absolute_difference_in_changes_between_members_as_percent_of_their_mean_size": 20.0}}}, {"quantity": "the largest rise on the whole way from the reactants to the products, any desorption included, in eV", "methods_and_checks": [{"for": ["(001)-2×1 with rebonded SB steps, at two neighbouring rebonded atoms at a step's foot (bare Si and bare Si)"], "about": "Plane-wave PAW DFT on slabs in the DFT code, with no zero-point terms. A learned potential proposed the structures, r²SCAN+rVV10 converged them, and any other method is a single point on those. This sort of step missed our check against measurements. Against 3 measured activation energies of hydrides' and HCl's sticking on Si(001) and Ge(001), with zero-point terms added and the lowest of our mechanisms for each, r²SCAN+rVV10 was off by 0.33 eV on average (98% of their mean size), and too low in each. On the same structures the error was 0.26 eV (77%) in HSE06-D3(BJ), 0.21 eV (62%) in rev-vdW-DF2, 0.19 eV (57%) in RPBE. An apparent activation energy of sticking is only a rough measure of the saddle's energy from the gas. RPBE has no dispersion term, so can put a state that dispersion binds, as it does a large adsorbed molecule, far too high. The methods' agreement is therefore also counted without it."}, {"for": ["(001)-2×1, at the two atoms of one dimer (bare Si and bare Si)", "(110), at two bonded surface atoms (bare Si and bare Si)"], "about": "Plane-wave PAW DFT on slabs in the DFT code, with no zero-point terms. A learned potential proposed the structures, r²SCAN+rVV10 converged them, and any other method is a single point on those. This sort of step missed our check against measurements. Against 3 measured activation energies of hydrides' and HCl's sticking on Si(001) and Ge(001), with zero-point terms added and the lowest of our mechanisms for each, r²SCAN+rVV10 was off by 0.33 eV on average (98% of their mean size), and too low in each. On the same structures the error was 0.26 eV (77%) in HSE06-D3(BJ), 0.21 eV (62%) in rev-vdW-DF2, 0.19 eV (57%) in RPBE. An apparent activation energy of sticking is only a rough measure of the saddle's energy from the gas. RPBE has no dispersion term, so can put a state that dispersion binds, as it does a large adsorbed molecule, far too high. The methods' agreement is therefore also counted without it. A value “on a cluster” is a hybrid's on the slab, corrected to the named method on a cluster that is cut from it, and so isn't independent of that hybrid's."}], "members": [{"member": "(001)-2×1 with rebonded SB steps, at two neighbouring rebonded atoms at a step's foot (bare Si and bare Si)", "r²SCAN+rVV10": 0.09, "HSE06-D3(BJ)": 0.08, "rev-vdW-DF2": 0.11, "RPBE": 0.1}, {"member": "(001)-2×1, at the two atoms of one dimer (bare Si and bare Si)", "r²SCAN+rVV10": 0.25, "HSE06-D3(BJ)": 0.32, "rev-vdW-DF2": 0.29, "RPBE": 0.15, "ωB97M-V on a cluster": 0.47}, {"member": "(110), at two bonded surface atoms (bare Si and bare Si)", "r²SCAN+rVV10": 0.1, "CCSD(T) on a cluster": 0.23, "HSE06-D3(BJ)": 0.18, "rev-vdW-DF2": 0.13, "RPBE": 0.08, "ωB97M-V on a cluster": 0.29}], "agreement": {"margin": 0.03, "all methods but RPBE and ωB97M-V on a cluster and CCSD(T) on a cluster": {"on_each_member's_sign": {"agree": 3, "disagree": 0}, "on_each_pair's_order": {"agree": 2, "disagree": 0, "too_close_to_tell": 1}}, "all methods": {"on_each_member's_sign": {"agree": 3, "disagree": 0}, "on_each_pair's_order": {"agree": 2, "disagree": 0, "too_close_to_tell": 1}}, "HSE06-D3(BJ) against r²SCAN+rVV10": {"on_each_member's_sign": {"agree": 3, "disagree": 0}, "on_each_pair's_order": {"agree": 2, "disagree": 0, "too_close_to_tell": 1}, "mean_difference": 0.0467, "mean_absolute_difference_as_percent_of_the_mean_size": 36.4, "mean_absolute_difference_in_changes_between_members_as_percent_of_their_mean_size": 56.2}, "rev-vdW-DF2 against r²SCAN+rVV10": {"on_each_member's_sign": {"agree": 3, "disagree": 0}, "on_each_pair's_order": {"agree": 2, "disagree": 0, "too_close_to_tell": 1}, "mean_difference": 0.03, "mean_absolute_difference_as_percent_of_the_mean_size": 20.5, "mean_absolute_difference_in_changes_between_members_as_percent_of_their_mean_size": 12.5}, "RPBE against r²SCAN+rVV10": {"on_each_member's_sign": {"agree": 3, "disagree": 0}, "on_each_pair's_order": {"agree": 2, "disagree": 0, "too_close_to_tell": 1}, "mean_difference": -0.0367, "mean_absolute_difference_as_percent_of_the_mean_size": 29.5, "mean_absolute_difference_in_changes_between_members_as_percent_of_their_mean_size": 68.8}, "ωB97M-V on a cluster against r²SCAN+rVV10": {"on_each_member's_sign": {"agree": 2, "disagree": 0}, "on_each_pair's_order": {"agree": 1, "disagree": 0}, "mean_difference": 0.205, "mean_absolute_difference_as_percent_of_the_mean_size": 117.1, "mean_absolute_difference_in_changes_between_members_as_percent_of_their_mean_size": 20.0}}}, {"quantity": "the saddle's energy from the gas, in eV", "methods_and_checks": [{"for": ["(001)-2×1 with rebonded SB steps, at two neighbouring rebonded atoms at a step's foot (bare Si and bare Si)"], "about": "Plane-wave PAW DFT on slabs in the DFT code, with no zero-point terms. A learned potential proposed the structures, r²SCAN+rVV10 converged them, and any other method is a single point on those. This sort of step missed our check against measurements. Against 3 measured activation energies of hydrides' and HCl's sticking on Si(001) and Ge(001), with zero-point terms added and the lowest of our mechanisms for each, r²SCAN+rVV10 was off by 0.33 eV on average (98% of their mean size), and too low in each. On the same structures the error was 0.26 eV (77%) in HSE06-D3(BJ), 0.21 eV (62%) in rev-vdW-DF2, 0.19 eV (57%) in RPBE. An apparent activation energy of sticking is only a rough measure of the saddle's energy from the gas. RPBE has no dispersion term, so can put a state that dispersion binds, as it does a large adsorbed molecule, far too high. The methods' agreement is therefore also counted without it."}, {"for": ["(001)-2×1, at the two atoms of one dimer (bare Si and bare Si)", "(110), at two bonded surface atoms (bare Si and bare Si)"], "about": "Plane-wave PAW DFT on slabs in the DFT code, with no zero-point terms. A learned potential proposed the structures, r²SCAN+rVV10 converged them, and any other method is a single point on those. This sort of step missed our check against measurements. Against 3 measured activation energies of hydrides' and HCl's sticking on Si(001) and Ge(001), with zero-point terms added and the lowest of our mechanisms for each, r²SCAN+rVV10 was off by 0.33 eV on average (98% of their mean size), and too low in each. On the same structures the error was 0.26 eV (77%) in HSE06-D3(BJ), 0.21 eV (62%) in rev-vdW-DF2, 0.19 eV (57%) in RPBE. An apparent activation energy of sticking is only a rough measure of the saddle's energy from the gas. RPBE has no dispersion term, so can put a state that dispersion binds, as it does a large adsorbed molecule, far too high. The methods' agreement is therefore also counted without it. A value “on a cluster” is a hybrid's on the slab, corrected to the named method on a cluster that is cut from it, and so isn't independent of that hybrid's."}], "members": [{"member": "(001)-2×1 with rebonded SB steps, at two neighbouring rebonded atoms at a step's foot (bare Si and bare Si)", "r²SCAN+rVV10": -1.43, "HSE06-D3(BJ)": -1.89, "rev-vdW-DF2": -1.58, "RPBE": -0.36}, {"member": "(001)-2×1, at the two atoms of one dimer (bare Si and bare Si)", "r²SCAN+rVV10": -1.15, "HSE06-D3(BJ)": -1.47, "rev-vdW-DF2": -1.09, "RPBE": -0.1, "ωB97M-V on a cluster": -1.14}, {"member": "(110), at two bonded surface atoms (bare Si and bare Si)", "r²SCAN+rVV10": -1.07, "CCSD(T) on a cluster": -1.07, "HSE06-D3(BJ)": -1.36, "rev-vdW-DF2": -1.0, "RPBE": 0.06, "ωB97M-V on a cluster": -1.03}], "agreement": {"margin": 0.03, "all methods but RPBE and ωB97M-V on a cluster and CCSD(T) on a cluster": {"on_each_member's_sign": {"agree": 3, "disagree": 0}, "on_each_pair's_order": {"agree": 3, "disagree": 0}}, "all methods": {"on_each_member's_sign": {"agree": 2, "disagree": 1}, "on_each_pair's_order": {"agree": 3, "disagree": 0}}, "HSE06-D3(BJ) against r²SCAN+rVV10": {"on_each_member's_sign": {"agree": 3, "disagree": 0}, "on_each_pair's_order": {"agree": 3, "disagree": 0}, "mean_difference": -0.357, "mean_absolute_difference_as_percent_of_the_mean_size": 29.3, "mean_absolute_difference_in_changes_between_members_as_percent_of_their_mean_size": 47.2}, "rev-vdW-DF2 against r²SCAN+rVV10": {"on_each_member's_sign": {"agree": 3, "disagree": 0}, "on_each_pair's_order": {"agree": 3, "disagree": 0}, "mean_difference": -0.00667, "mean_absolute_difference_as_percent_of_the_mean_size": 7.7, "mean_absolute_difference_in_changes_between_members_as_percent_of_their_mean_size": 61.1}, "RPBE against r²SCAN+rVV10": {"on_each_member's_sign": {"agree": 2, "disagree": 1}, "on_each_pair's_order": {"agree": 3, "disagree": 0}, "mean_difference": 1.08, "mean_absolute_difference_as_percent_of_the_mean_size": 89.0, "mean_absolute_difference_in_changes_between_members_as_percent_of_their_mean_size": 22.2}, "ωB97M-V on a cluster against r²SCAN+rVV10": {"on_each_member's_sign": {"agree": 2, "disagree": 0}, "on_each_pair's_order": {"agree": 1, "disagree": 0}, "mean_difference": 0.025, "mean_absolute_difference_as_percent_of_the_mean_size": 2.3, "mean_absolute_difference_in_changes_between_members_as_percent_of_their_mean_size": 37.5}}}, {"quantity": "the adsorption energy, in eV", "methods_and_checks": [{"for": ["(001)-2×1 with rebonded SB steps, at two neighbouring rebonded atoms at a step's foot (bare Si and bare Si)"], "about": "Plane-wave PAW DFT on slabs in the DFT code, with no zero-point terms. A learned potential proposed the structures, r²SCAN+rVV10 converged them, and any other method is a single point on those. This sort of step missed our check against measurements. Against 3 measured activation energies of hydrides' and HCl's sticking on Si(001) and Ge(001), with zero-point terms added and the lowest of our mechanisms for each, r²SCAN+rVV10 was off by 0.33 eV on average (98% of their mean size), and too low in each. On the same structures the error was 0.26 eV (77%) in HSE06-D3(BJ), 0.21 eV (62%) in rev-vdW-DF2, 0.19 eV (57%) in RPBE. An apparent activation energy of sticking is only a rough measure of the saddle's energy from the gas. RPBE has no dispersion term, so can put a state that dispersion binds, as it does a large adsorbed molecule, far too high. The methods' agreement is therefore also counted without it."}, {"for": ["(001)-2×1, at the two atoms of one dimer (bare Si and bare Si)", "(110), at two bonded surface atoms (bare Si and bare Si)"], "about": "Plane-wave PAW DFT on slabs in the DFT code, with no zero-point terms. A learned potential proposed the structures, r²SCAN+rVV10 converged them, and any other method is a single point on those. This sort of step missed our check against measurements. Against 3 measured activation energies of hydrides' and HCl's sticking on Si(001) and Ge(001), with zero-point terms added and the lowest of our mechanisms for each, r²SCAN+rVV10 was off by 0.33 eV on average (98% of their mean size), and too low in each. On the same structures the error was 0.26 eV (77%) in HSE06-D3(BJ), 0.21 eV (62%) in rev-vdW-DF2, 0.19 eV (57%) in RPBE. An apparent activation energy of sticking is only a rough measure of the saddle's energy from the gas. RPBE has no dispersion term, so can put a state that dispersion binds, as it does a large adsorbed molecule, far too high. The methods' agreement is therefore also counted without it. A value “on a cluster” is a hybrid's on the slab, corrected to the named method on a cluster that is cut from it, and so isn't independent of that hybrid's."}], "members": [{"member": "(001)-2×1 with rebonded SB steps, at two neighbouring rebonded atoms at a step's foot (bare Si and bare Si)", "r²SCAN+rVV10": -1.52, "HSE06-D3(BJ)": -1.98, "rev-vdW-DF2": -1.7, "RPBE": -0.46}, {"member": "(001)-2×1, at the two atoms of one dimer (bare Si and bare Si)", "r²SCAN+rVV10": -1.4, "HSE06-D3(BJ)": -1.8, "rev-vdW-DF2": -1.38, "RPBE": -0.25, "ωB97M-V on a cluster": -1.61}, {"member": "(110), at two bonded surface atoms (bare Si and bare Si)", "r²SCAN+rVV10": -1.17, "CCSD(T) on a cluster": -1.3, "HSE06-D3(BJ)": -1.54, "rev-vdW-DF2": -1.12, "RPBE": -0.02, "ωB97M-V on a cluster": -1.33}], "agreement": {"margin": 0.03, "all methods but RPBE and ωB97M-V on a cluster and CCSD(T) on a cluster": {"on_each_member's_sign": {"agree": 3, "disagree": 0}, "on_each_pair's_order": {"agree": 3, "disagree": 0}}, "all methods": {"on_each_member's_sign": {"agree": 2, "disagree": 0, "too_close_to_tell": 1}, "on_each_pair's_order": {"agree": 3, "disagree": 0}}, "HSE06-D3(BJ) against r²SCAN+rVV10": {"on_each_member's_sign": {"agree": 3, "disagree": 0}, "on_each_pair's_order": {"agree": 3, "disagree": 0}, "mean_difference": -0.41, "mean_absolute_difference_as_percent_of_the_mean_size": 30.1, "mean_absolute_difference_in_changes_between_members_as_percent_of_their_mean_size": 25.7}, "rev-vdW-DF2 against r²SCAN+rVV10": {"on_each_member's_sign": {"agree": 3, "disagree": 0}, "on_each_pair's_order": {"agree": 3, "disagree": 0}, "mean_difference": -0.0367, "mean_absolute_difference_as_percent_of_the_mean_size": 6.1, "mean_absolute_difference_in_changes_between_members_as_percent_of_their_mean_size": 65.7}, "RPBE against r²SCAN+rVV10": {"on_each_member's_sign": {"agree": 2, "disagree": 0, "too_close_to_tell": 1}, "on_each_pair's_order": {"agree": 3, "disagree": 0}, "mean_difference": 1.12, "mean_absolute_difference_as_percent_of_the_mean_size": 82.2, "mean_absolute_difference_in_changes_between_members_as_percent_of_their_mean_size": 25.7}, "ωB97M-V on a cluster against r²SCAN+rVV10": {"on_each_member's_sign": {"agree": 2, "disagree": 0}, "on_each_pair's_order": {"agree": 1, "disagree": 0}, "mean_difference": -0.185, "mean_absolute_difference_as_percent_of_the_mean_size": 14.4, "mean_absolute_difference_in_changes_between_members_as_percent_of_their_mean_size": 21.7}}}, {"quantity": "the reaction energy, in eV", "methods_and_checks": [{"for": ["(001)-2×1 with rebonded SB steps, at two neighbouring rebonded atoms at a step's foot (bare Si and bare Si)"], "about": "Plane-wave PAW DFT on slabs in the DFT code, with no zero-point terms. A learned potential proposed the structures, r²SCAN+rVV10 converged them, and any other method is a single point on those. This sort of step missed our check against measurements. Against 3 measured activation energies of hydrides' and HCl's sticking on Si(001) and Ge(001), with zero-point terms added and the lowest of our mechanisms for each, r²SCAN+rVV10 was off by 0.33 eV on average (98% of their mean size), and too low in each. On the same structures the error was 0.26 eV (77%) in HSE06-D3(BJ), 0.21 eV (62%) in rev-vdW-DF2, 0.19 eV (57%) in RPBE. An apparent activation energy of sticking is only a rough measure of the saddle's energy from the gas. RPBE has no dispersion term, so can put a state that dispersion binds, as it does a large adsorbed molecule, far too high. The methods' agreement is therefore also counted without it."}, {"for": ["(001)-2×1, at the two atoms of one dimer (bare Si and bare Si)", "(110), at two bonded surface atoms (bare Si and bare Si)"], "about": "Plane-wave PAW DFT on slabs in the DFT code, with no zero-point terms. A learned potential proposed the structures, r²SCAN+rVV10 converged them, and any other method is a single point on those. This sort of step missed our check against measurements. Against 3 measured activation energies of hydrides' and HCl's sticking on Si(001) and Ge(001), with zero-point terms added and the lowest of our mechanisms for each, r²SCAN+rVV10 was off by 0.33 eV on average (98% of their mean size), and too low in each. On the same structures the error was 0.26 eV (77%) in HSE06-D3(BJ), 0.21 eV (62%) in rev-vdW-DF2, 0.19 eV (57%) in RPBE. An apparent activation energy of sticking is only a rough measure of the saddle's energy from the gas. RPBE has no dispersion term, so can put a state that dispersion binds, as it does a large adsorbed molecule, far too high. The methods' agreement is therefore also counted without it. A value “on a cluster” is a hybrid's on the slab, corrected to the named method on a cluster that is cut from it, and so isn't independent of that hybrid's."}], "members": [{"member": "(001)-2×1 with rebonded SB steps, at two neighbouring rebonded atoms at a step's foot (bare Si and bare Si)", "r²SCAN+rVV10": -2.87, "HSE06-D3(BJ)": -3.27, "rev-vdW-DF2": -2.93, "RPBE": -1.82}, {"member": "(001)-2×1, at the two atoms of one dimer (bare Si and bare Si)", "r²SCAN+rVV10": -2.65, "HSE06-D3(BJ)": -3.01, "rev-vdW-DF2": -2.51, "RPBE": -1.41, "ωB97M-V on a cluster": -2.87}, {"member": "(110), at two bonded surface atoms (bare Si and bare Si)", "r²SCAN+rVV10": -2.39, "HSE06-D3(BJ)": -2.75, "rev-vdW-DF2": -2.22, "RPBE": -0.98}], "agreement": {"margin": 0.03, "all methods but RPBE and ωB97M-V on a cluster": {"on_each_member's_sign": {"agree": 3, "disagree": 0}, "on_each_pair's_order": {"agree": 3, "disagree": 0}}, "all methods": {"on_each_member's_sign": {"agree": 3, "disagree": 0}, "on_each_pair's_order": {"agree": 3, "disagree": 0}}, "HSE06-D3(BJ) against r²SCAN+rVV10": {"on_each_member's_sign": {"agree": 3, "disagree": 0}, "on_each_pair's_order": {"agree": 3, "disagree": 0}, "mean_difference": -0.373, "mean_absolute_difference_as_percent_of_the_mean_size": 14.2, "mean_absolute_difference_in_changes_between_members_as_percent_of_their_mean_size": 8.3}, "rev-vdW-DF2 against r²SCAN+rVV10": {"on_each_member's_sign": {"agree": 3, "disagree": 0}, "on_each_pair's_order": {"agree": 3, "disagree": 0}, "mean_difference": 0.0833, "mean_absolute_difference_as_percent_of_the_mean_size": 4.7, "mean_absolute_difference_in_changes_between_members_as_percent_of_their_mean_size": 47.9}, "RPBE against r²SCAN+rVV10": {"on_each_member's_sign": {"agree": 3, "disagree": 0}, "on_each_pair's_order": {"agree": 3, "disagree": 0}, "mean_difference": 1.23, "mean_absolute_difference_as_percent_of_the_mean_size": 46.8, "mean_absolute_difference_in_changes_between_members_as_percent_of_their_mean_size": 75.0}}}]}